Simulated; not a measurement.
{"formula": "CsNa2Ca2F7", "space_group": "I4/mmm", "property": "electric field gradients and quadrupole couplings", "method": {"name": "r²SCAN", "program": "dft", "known_error": "In our tests on 74 crystals, 83 quadrupole couplings of various elements lay typically 10% from the measured ones, and within 25% four times in five, though small ones can be far off."}, "notes": ["The gradients are for atoms at rest. Vzz is the tensor's principal value of largest size. A coupling is the size of eQVzz/h, for the isotope's tabulated quadrupole moment Q (Stone, IAEA, INDC(NDS)-0833, 2021). A site's number counts its element's sites in the structure's order.", "The remaining notes are on the crystal's structure and ground state.", "The gap of a halide in r²SCAN is typically 25 to 35% too narrow, by our tests."], "values": {"sites": {"Cs": {"Vzz_1e21_V_per_m2": -2.88, "asymmetry": 0.0, "isotope": "133Cs", "quadrupole_coupling_size_MHz": 0.239, "highest_NQR_line_MHz": 0.051}, "Na": {"Vzz_1e21_V_per_m2": 0.65, "asymmetry": 0.0, "Vzz_axis": "along c (towards a neighbouring F)", "isotope": "23Na", "quadrupole_coupling_size_MHz": 1.65, "highest_NQR_line_MHz": 0.823}, "Ca": {"Vzz_1e21_V_per_m2": -0.33, "asymmetry": 0.0, "isotope": "43Ca", "quadrupole_coupling_size_MHz": 0.329, "highest_NQR_line_MHz": 0.071}, "F1": {"Vzz_1e21_V_per_m2": 0.69, "asymmetry": 0.0}, "F2": {"Vzz_1e21_V_per_m2": -0.61, "asymmetry": 0.0}, "F3": {"Vzz_1e21_V_per_m2": -1.67, "asymmetry": 0.39}}}, "structure": {"cell": {"a": 4.513, "c": 19.023}, "sites": [["Cs", "2a", 0, 0, 0], ["Na", "4d", 0, 0.5, 0.25], ["Ca", "4e", 0, 0, 0.3827], ["F", "2b", 0, 0, 0.5], ["F", "4e", 0, 0, 0.2653], ["F", "8g", 0, 0.5, 0.1226]], "relaxed_in": "r²SCAN", "starting_structure": "a calculated one from the Alexandria database"}, "ground_state": {"method": "r²SCAN", "program": "dft", "energy_above_hull_meV_per_atom": 42, "magnetic_order": "none"}, "run_times": {"this_property": ["r²SCAN single point with electric field gradients (12 atoms, 243 k-points): 11 s on 4 vCPUs (Intel Xeon)."]}}